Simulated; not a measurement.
{"series": "CCCHCHO* → CHCHCC* + O*, on the clean faces of conductors", "what_changes": "the face", "about": "These values are gathered from the members' own records, and the series may have further members that aren't given here. A pair of members is compared in the methods that have both. The methods disagree on it if two put it in opposite orders, each by more than any stated margin, and it's otherwise too close to tell if one is within that margin. Signs are counted likewise. A percentage is null where the mean size is within the margin. Agreement between methods doesn't show that they're right.", "quantities": [{"quantity": "the reaction's energy, in eV", "methods_and_checks": ["Plane-wave PAW DFT. rev-vdW-DF2 made the structures and vibrations, from starts that learned potentials proposed, and r²SCAN+rVV10, optB88-vdW and RPBE are single points on those structures. optB88-vdW is close kin to rev-vdW-DF2, so their agreement shows little, and RPBE has no dispersion, so it binds large fragments too weakly. A star marks what is adsorbed. Each fragment is alone in its cell on a clean face, where a film that grows is crowded and rough. Energies are electronic, with no zero-point energy unless they say so. Against 9 binding energies of H, O and small molecules on Ru, Rh and Ir, derived from measurements, the mean absolute error was 0.33 eV (29% of the mean size) in rev-vdW-DF2, 0.49 (43%) in r²SCAN+rVV10, 0.33 (29%) in optB88-vdW and 0.29 (25%) in RPBE. In rev-vdW-DF2, all of them were too strong. RPBE's error is mostly that of NH₃ and two alkanes, which it binds too weakly or not at all. In rev-vdW-DF2, 7 differences between them of over 0.2 eV (0.61 on average) were 25% off, and 100% had the right sign. So rev-vdW-DF2 missed our pass mark (0.2 eV and 25%, with differences under 50% off and 85% right in sign). Trends between faces are barely tested. No measured case had a halogen, a precursor or a large ligand, or was on Mo or a compound."], "members": [{"member": "Cu(111)", "rev-vdW-DF2": 0.92, "r²SCAN+rVV10": 0.67, "optB88-vdW": 0.99, "RPBE": 1.19}, {"member": "Ir(100)", "rev-vdW-DF2": -0.26, "r²SCAN+rVV10": -0.33, "optB88-vdW": -0.25, "RPBE": -0.21}, {"member": "Rh(100)", "rev-vdW-DF2": -0.15, "r²SCAN+rVV10": -0.25, "optB88-vdW": -0.12, "RPBE": 0.0}], "agreement": {"margin": 0.05, "all methods but RPBE": {"on_each_member's_sign": {"agree": 3, "disagree": 0}, "on_each_pair's_order": {"agree": 3, "disagree": 0}}, "all methods": {"on_each_member's_sign": {"agree": 2, "disagree": 0, "too_close_to_tell": 1}, "on_each_pair's_order": {"agree": 3, "disagree": 0}}, "r²SCAN+rVV10 against rev-vdW-DF2": {"on_each_member's_sign": {"agree": 3, "disagree": 0}, "on_each_pair's_order": {"agree": 3, "disagree": 0}, "mean_difference": -0.14, "mean_absolute_difference_as_percent_of_the_mean_size": 31.6, "mean_absolute_difference_in_changes_between_members_as_percent_of_their_mean_size": 15.3}, "optB88-vdW against rev-vdW-DF2": {"on_each_member's_sign": {"agree": 3, "disagree": 0}, "on_each_pair's_order": {"agree": 3, "disagree": 0}, "mean_difference": 0.0367, "mean_absolute_difference_as_percent_of_the_mean_size": 8.3, "mean_absolute_difference_in_changes_between_members_as_percent_of_their_mean_size": 5.1}, "RPBE against rev-vdW-DF2": {"on_each_member's_sign": {"agree": 2, "disagree": 0, "too_close_to_tell": 1}, "on_each_pair's_order": {"agree": 3, "disagree": 0}, "mean_difference": 0.157, "mean_absolute_difference_as_percent_of_the_mean_size": 35.3, "mean_absolute_difference_in_changes_between_members_as_percent_of_their_mean_size": 18.6}}}, {"quantity": "the barrier, as the rise from the reactants to the highest of them, the top and the products, in eV", "methods_and_checks": ["Plane-wave PAW DFT. rev-vdW-DF2 made the structures and vibrations, from starts that learned potentials proposed, and r²SCAN+rVV10, optB88-vdW and RPBE are single points on those structures. optB88-vdW is close kin to rev-vdW-DF2, so their agreement shows little, and RPBE has no dispersion, so it binds large fragments too weakly. A star marks what is adsorbed. Each fragment is alone in its cell on a clean face, where a film that grows is crowded and rough. Energies are electronic, with no zero-point energy unless they say so. Against 15 barriers of small molecules on Ru, Rh, Ir and NiAl, derived from measurements (three are those of functionals that match molecular beams, one of them RPBE), the mean absolute error was 0.41 eV (46% of the mean size) in rev-vdW-DF2, 0.50 (55%) in r²SCAN+rVV10, 0.35 (39%) in optB88-vdW and 0.16 (18%) in RPBE. On average rev-vdW-DF2 put the 7 from the gas 0.56 eV (77%) too low, the 5 splittings on the surface 0.29 eV (31%) too low and the 3 recombinations 0.28 eV (22%) too high. In rev-vdW-DF2, 29 differences between them of over 0.2 eV (0.87 on average) were 58% off, and 86% had the right sign. So rev-vdW-DF2 missed our pass mark (0.2 eV and 25%, with differences under 50% off and 85% right in sign). RPBE met it. Trends between faces are barely tested. No measured case had a halogen, a precursor or a large ligand, or was on Mo or a silicide."], "members": [{"member": "Cu(111)", "rev-vdW-DF2": 1.76, "r²SCAN+rVV10": 1.77, "optB88-vdW": 1.78, "RPBE": 1.95}, {"member": "Ir(100)", "rev-vdW-DF2": 0.87, "r²SCAN+rVV10": 0.88, "optB88-vdW": 0.84, "RPBE": 0.97}, {"member": "Rh(100)", "rev-vdW-DF2": 1.21, "r²SCAN+rVV10": 1.25, "optB88-vdW": 1.17, "RPBE": 1.3}], "agreement": {"margin": 0.05, "all methods but RPBE": {"on_each_member's_sign": {"agree": 3, "disagree": 0}, "on_each_pair's_order": {"agree": 3, "disagree": 0}}, "all methods": {"on_each_member's_sign": {"agree": 3, "disagree": 0}, "on_each_pair's_order": {"agree": 3, "disagree": 0}}, "r²SCAN+rVV10 against rev-vdW-DF2": {"on_each_member's_sign": {"agree": 3, "disagree": 0}, "on_each_pair's_order": {"agree": 3, "disagree": 0}, "mean_difference": 0.02, "mean_absolute_difference_as_percent_of_the_mean_size": 1.6, "mean_absolute_difference_in_changes_between_members_as_percent_of_their_mean_size": 3.4}, "optB88-vdW against rev-vdW-DF2": {"on_each_member's_sign": {"agree": 3, "disagree": 0}, "on_each_pair's_order": {"agree": 3, "disagree": 0}, "mean_difference": -0.0167, "mean_absolute_difference_as_percent_of_the_mean_size": 2.3, "mean_absolute_difference_in_changes_between_members_as_percent_of_their_mean_size": 6.7}, "RPBE against rev-vdW-DF2": {"on_each_member's_sign": {"agree": 3, "disagree": 0}, "on_each_pair's_order": {"agree": 3, "disagree": 0}, "mean_difference": 0.127, "mean_absolute_difference_as_percent_of_the_mean_size": 9.9, "mean_absolute_difference_in_changes_between_members_as_percent_of_their_mean_size": 11.2}}}]}